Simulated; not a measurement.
{"material": "amorphous SiO₂/largely crystalline HfO₂ with an oxide layer of 75% Ta and 25% P", "family": "dipole layers between amorphous silica and largely crystalline hafnia", "design": {"dopant": "Ta", "codopant": "P", "share": 25}, "added_cations_1e14_per_cm2": {"P": 1.81, "Ta": 5.44}, "method": "Learned potentials made this structure. NEP89 quenched the two films, and PET-MAD relaxed them, and then, with every mass set to 25 u, melted the middle of the stack at 5000 K, held it at 3200 K for 4.5 ps, cooled it to 1400 K in 9 ps and then to 100 K, and relaxed it. r²SCAN at 500 eV (PAW, Γ point, dipole correction) then relaxed it for up to 12 steps, towards 0.12 eV/Å. Atoms tagged 0 stayed where the potentials put them, and those tagged 2 moved as one body. The undoped stacks' and crystalline oxides' values were calculated beforehand in the DFT code, with the same PAW files. A threshold shift is the vacuum step of a blank, which is the same stack with a layer of HfO₂, less this stack's. In trials with P alone, no chain of bonds joined the silica to the hafnia in 3 of 16 cells. The shift of such a cell is that of two separate faces with the oxide between them, and not of a bonded gate stack.", "check_against_measurements": "This method missed its check: for six elements, differences between mean shifts were 0.32 V off, where 0.25 was allowed and predicting no change gives 0.44. That supports a large change's direction, and not its size. The other quantities are unchecked.", "limits": "There is no silicon channel, gate metal or fixed charge, and the layer was put at the interface by hand. The potentials have no explicit long-range electrostatics. PET-MAD's energies favour large dipoles more than r²SCAN's do, so it probably exaggerates differences between layers. The slab's free faces can set its gap. The melt's height is fixed by an assumed volume for each oxide, which the added thickness mostly repeats.", "note": "This is one small glass. Its step scatters from glass to glass by 0.6 to 1.2 V, depending on the layer, so only the mean of many is a prediction. A state's shares are as the DFT code divides it among the atoms, and another division would give other shares.", "zero_of_the_shifts": "The blank only adds HfO₂ to HfO₂, which should shift nothing, yet its vacuum step lies 0.26 ± 0.05 V from that of the stack with no layer, for an unknown cause. So the zero of these shifts is unsure by about that much, and those from the blank were mostly more negative than the measured ones. This layer's mean shift is negative from the blank and positive from the stack with no layer, so the calculation doesn't show which way it moves a threshold.", "threshold_shift_of_all_cells_V": {"mean": -0.209, "standard_error": 0.077, "cells": 125, "mean_from_the_stack_with_no_layer": 0.042}, "r2SCAN": {"vacuum_step_hafnia_less_silica_eV": -1.777, "slab_gap_eV": 4.032, "highest_filled_state_shares": {"O": 0.94, "Si": 0.01, "Hf": 0.0, "Ta": 0.01, "P": 0.04}, "lowest_empty_state_shares": {"O": 0.39, "Si": 0.0, "Hf": 0.18, "Ta": 0.42, "P": 0.0}, "threshold_shift_V": 0.801, "largest_force_left_eV_per_angstrom": 0.072, "dopants": {"P": {"effective_coordination_number": 3.83, "oxygen_bond_angstrom": 1.534, "share_of_its_oxygens_on_Si": 0.5, "share_of_its_oxygens_on_Hf": 0.0}, "Ta": {"effective_coordination_number": 4.42, "oxygen_bond_angstrom": 1.905, "share_of_its_oxygens_on_Si": 0.24, "share_of_its_oxygens_on_Hf": 0.52}}, "Si_O_Si_bridges": 43, "oxygens_on_one_Si": 10, "O_O_bonds": 0}, "structure_from_the_learned_potentials": {"cell_angstrom": [10.5, 10.5, 30.0], "elements": "O O O O O O Si O Si Si Si O O O O O Si Si Si O O O O O O Si Si Si O O O Si O O O O Si O O O O Si O O O O Si Si O O Si Si O O Si O O O O O Si Si Si Si O O O Si O O O Si O O Hf O O Hf O Hf O O O Hf O Hf O O O O Hf O Hf Hf Hf Hf O O O O O O Hf O O O Hf O Hf O O O O Hf O O Hf Hf O O O Hf O O Hf O Hf O O O Hf Hf O O O Hf Hf O O O O Hf O O O O O O O O Ta O P Ta O Ta O Ta Ta O O O O P O O O O O O O Ta", "tags": "1011100110110100010100100110001000010111100100001000111100111110010101012111221222212211122121112112112221111211222212122112211221112212211122211111111111111111111111111111", "positions_angstrom": [[7.685, 2.236, 10.199], [5.072, 6.774, 6.464], [5.702, 6.14, 9.954], [8.359, 1.946, 12.824], [1.32, 7.466, 12.173], [7.881, 7.636, 6.127], [1.552, 8.604, 6.47], [5.138, 8.781, 10.248], [4.212, 5.501, 9.799], [4.148, 9.952, 6.302], [0.102, 0.353, 11.391], [4.021, 4.186, 10.764], [2.979, 3.093, 6.372], [5.262, 2.8, 14.807], [3.766, 5.393, 8.194], [9.77, 1.144, 8.559], [4.413, 2.364, 6.603], [7.872, 9.697, 10.977], [8.202, 1.289, 8.963], [1.523, 3.843, 11.157], [1.189, 4.68, 7.953], [5.832, 3.13, 6.295], [3.138, 2.961, 13.071], [2.469, 7.542, 7.334], [9.342, 5.638, 5.406], [1.95, 7.446, 10.688], [3.909, 9.588, 10.873], [9.357, 4.074, 5.853], [6.7, 7.83, 8.319], [0.802, 9.751, 7.333], [0.839, 6.856, 9.728], [0.252, 5.694, 8.814], [4.373, 0.968, 5.755], [9.897, 6.681, 7.814], [2.63, 5.498, 5.871], [7.524, 8.125, 10.813], [3.447, 0.871, 8.756], [10.348, 1.942, 11.028], [0.505, 10.082, 10.025], [6.002, 2.76, 12.264], [9.532, 4.073, 12.281], [7.42, 2.819, 6.575], [1.883, 1.278, 8.573], [2.561, 5.385, 12.929], [0.444, 3.66, 5.765], [4.423, 2.023, 8.191], [1.805, 4.212, 6.497], [0.62, 0.262, 8.572], [9.249, 10.027, 11.788], [3.784, 10.035, 7.895], [9.432, 7.019, 6.274], [6.34, 7.835, 6.741], [6.782, 0.206, 11.712], [9.993, 4.573, 9.791], [6.252, 7.678, 9.874], [3.217, 6.488, 10.565], [8.34, 2.939, 5.167], [7.462, 1.465, 7.508], [2.575, 8.868, 10.316], [3.858, 0.602, 10.286], [6.037, 3.634, 13.638], [10.457, 3.577, 10.999], [2.878, 4.134, 11.958], [3.541, 6.37, 6.919], [8.438, 3.956, 7.251], [7.885, 10.273, 9.458], [2.795, 9.296, 5.597], [7.152, 1.779, 11.699], [5.598, 9.187, 6.177], [1.252, 0.254, 12.511], [0.24, 7.899, 5.73], [2.488, 10.156, 13.396], [7.836, 3.126, 22.815], [1.332, 8.323, 20.469], [2.476, 6.567, 20.747], [3.907, 6.914, 14.515], [7.835, 10.127, 22.816], [3.997, 1.372, 23.312], [7.324, 3.963, 16.545], [1.332, 6.622, 24.407], [7.88, 1.374, 24.772], [10.364, 6.624, 23.013], [10.363, 3.123, 23.015], [7.479, 3.176, 20.776], [2.627, 4.872, 24.783], [1.332, 3.122, 24.408], [1.142, 1.382, 21.067], [2.782, 4.171, 15.665], [8.966, 1.426, 21.204], [7.879, 4.874, 24.77], [6.586, 3.121, 24.402], [3.774, 8.498, 21.211], [9.249, 4.873, 23.3], [2.197, 3.294, 20.697], [5.016, 4.844, 19.403], [7.581, 10.085, 20.705], [0.186, 1.372, 24.828], [1.264, 5.036, 20.726], [9.011, 10.24, 19.238], [5.44, 1.371, 24.833], [2.036, 1.965, 16.509], [0.054, 8.34, 17.322], [1.332, 10.121, 24.408], [0.185, 4.873, 24.829], [2.586, 6.625, 22.826], [6.498, 1.343, 21.012], [1.856, 3.931, 17.457], [8.932, 4.757, 21.192], [5.056, 1.31, 19.44], [10.362, 10.122, 23.017], [10.32, 4.382, 17.058], [3.692, 1.429, 20.994], [5.11, 10.122, 23.02], [6.586, 6.621, 24.401], [2.627, 1.375, 24.784], [5.439, 8.371, 24.833], [5.02, 8.45, 19.409], [9.25, 1.372, 23.3], [3.609, 10.029, 19.19], [2.584, 3.126, 22.825], [7.837, 6.626, 22.815], [7.998, 6.452, 20.623], [3.98, 6.677, 19.374], [2.627, 8.374, 24.782], [3.999, 8.372, 23.31], [9.037, 8.394, 21.125], [10.212, 8.588, 19.308], [5.439, 4.872, 24.833], [7.878, 8.373, 24.77], [7.265, 5.525, 18.741], [2.337, 10.176, 20.756], [10.209, 1.441, 19.624], [0.185, 8.371, 24.83], [5.11, 3.122, 23.02], [6.411, 4.982, 20.941], [6.586, 10.121, 24.402], [9.25, 8.372, 23.3], [8.594, 6.247, 16.698], [5.989, 3.067, 19.247], [6.586, 8.106, 20.592], [5.111, 6.621, 23.018], [3.997, 4.872, 23.312], [2.584, 10.128, 22.826], [3.755, 4.808, 21.183], [2.862, 9.395, 16.597], [1.116, 10.49, 18.89], [3.311, 3.681, 18.955], [6.3, 6.668, 14.99], [4.316, 1.279, 17.549], [5.236, 5.033, 13.47], [6.516, 6.264, 16.854], [9.87, 3.026, 14.582], [5.269, 6.585, 13.818], [8.539, 4.333, 17.748], [0.964, 2.871, 19.004], [2.648, 0.347, 17.495], [3.008, 0.744, 14.455], [2.065, 6.972, 13.865], [3.368, 2.565, 14.9], [9.524, 6.731, 19.148], [6.181, 10.173, 19.196], [6.014, 7.798, 17.719], [0.738, 6.498, 15.113], [8.934, 3.253, 13.49], [3.758, 9.727, 12.471], [7.613, 4.034, 13.878], [1.589, 5.962, 17.81], [1.999, 8.841, 14.184], [5.08, 5.251, 17.351], [8.699, 2.877, 19.029], [5.566, 7.394, 12.645], [0.044, 6.548, 16.892]]}, "structure_after_r2SCAN": {"cell_angstrom": [10.5, 10.5, 30.0], "elements": "O O O O O O Si O Si Si Si O O O O O Si Si Si O O O O O O Si Si Si O O O Si O O O O Si O O O O Si O O O O Si Si O O Si Si O O Si O O O O O Si Si Si Si O O O Si O O O Si O O Hf O O Hf O Hf O O O Hf O Hf O O O O Hf O Hf Hf Hf Hf O O O O O O Hf O O O Hf O Hf O O O O Hf O O Hf Hf O O O Hf O O Hf O Hf O O O Hf Hf O O O Hf Hf O O O O Hf O O O O O O O O Ta O P Ta O Ta O Ta Ta O O O O P O O O O O O O Ta", "tags": "1011100110110100010100100110001000010111100100001000111100111110010101012111221222212211122121112112112221111211222212122112211221112212211122211111111111111111111111111111", "positions_angstrom": [[7.766, 2.243, 10.215], [5.072, 6.774, 6.464], [5.745, 6.135, 9.955], [8.469, 1.888, 12.841], [1.484, 7.401, 12.268], [7.881, 7.636, 6.127], [1.552, 8.604, 6.47], [5.154, 8.757, 10.293], [4.261, 5.491, 9.778], [4.148, 9.952, 6.302], [0.14, 0.324, 11.386], [4.096, 4.157, 10.711], [2.979, 3.093, 6.372], [5.467, 2.682, 14.79], [3.766, 5.393, 8.194], [9.77, 1.144, 8.559], [4.413, 2.364, 6.603], [7.877, 9.703, 10.966], [8.202, 1.289, 8.963], [1.582, 3.925, 11.238], [1.189, 4.68, 7.953], [5.832, 3.13, 6.295], [3.328, 2.934, 13.008], [2.469, 7.542, 7.334], [9.342, 5.638, 5.406], [1.986, 7.396, 10.734], [3.905, 9.57, 10.877], [9.357, 4.074, 5.853], [6.7, 7.83, 8.319], [0.802, 9.751, 7.333], [0.852, 6.818, 9.778], [0.252, 5.694, 8.814], [4.373, 0.968, 5.755], [9.897, 6.681, 7.814], [2.63, 5.498, 5.871], [7.558, 8.129, 10.793], [3.447, 0.871, 8.756], [10.479, 1.932, 11.042], [0.529, 10.063, 10.012], [6.173, 2.841, 12.266], [9.591, 4.034, 12.29], [7.42, 2.819, 6.575], [1.883, 1.278, 8.573], [2.874, 5.383, 12.948], [0.444, 3.66, 5.765], [4.423, 2.023, 8.191], [1.805, 4.212, 6.497], [0.62, 0.262, 8.572], [9.26, 10.04, 11.753], [3.784, 10.035, 7.895], [9.432, 7.019, 6.274], [6.34, 7.835, 6.741], [6.809, 0.229, 11.72], [10.035, 4.545, 9.799], [6.278, 7.675, 9.878], [3.27, 6.468, 10.553], [8.34, 2.939, 5.167], [7.462, 1.465, 7.508], [2.58, 8.829, 10.33], [3.852, 0.58, 10.283], [6.249, 3.606, 13.694], [10.539, 3.574, 11.012], [3.007, 4.126, 11.946], [3.541, 6.37, 6.919], [8.438, 3.956, 7.251], [7.855, 10.28, 9.447], [2.795, 9.296, 5.597], [7.255, 1.784, 11.716], [5.598, 9.187, 6.177], [1.239, 0.111, 12.534], [0.24, 7.899, 5.73], [2.506, 10.112, 13.425], [8.805, 2.996, 23.008], [2.268, 8.188, 20.631], [3.426, 6.468, 20.963], [4.199, 6.909, 14.618], [8.805, 9.998, 23.009], [4.967, 1.243, 23.506], [8.072, 3.689, 16.706], [2.301, 6.492, 24.601], [8.849, 1.245, 24.966], [11.333, 6.494, 23.207], [11.332, 2.994, 23.209], [8.407, 3.042, 20.988], [3.596, 4.742, 24.977], [2.302, 2.992, 24.601], [2.089, 1.26, 21.231], [3.045, 4.094, 15.663], [9.936, 1.299, 21.4], [8.848, 4.744, 24.964], [7.556, 2.991, 24.595], [4.722, 8.37, 21.407], [10.219, 4.743, 23.493], [3.104, 3.209, 20.89], [5.913, 4.706, 19.588], [8.539, 9.932, 20.902], [1.155, 1.242, 25.021], [2.196, 4.951, 20.948], [9.942, 10.11, 19.432], [6.409, 1.241, 25.027], [2.903, 1.886, 16.766], [0.884, 8.24, 17.483], [2.302, 9.991, 24.601], [1.155, 4.744, 25.023], [3.555, 6.496, 23.02], [7.466, 1.187, 21.234], [2.64, 3.878, 17.663], [9.873, 4.629, 21.367], [6.01, 1.144, 19.684], [11.331, 9.992, 23.21], [11.074, 4.269, 17.287], [4.641, 1.26, 21.205], [6.08, 9.992, 23.214], [7.556, 6.491, 24.594], [3.596, 1.246, 24.978], [6.408, 8.241, 25.026], [5.952, 8.31, 19.602], [10.219, 1.243, 23.494], [4.529, 9.851, 19.358], [3.554, 2.997, 23.018], [8.806, 6.496, 23.008], [8.902, 6.294, 20.795], [4.9, 6.552, 19.572], [3.596, 8.245, 24.975], [4.968, 8.242, 23.504], [9.993, 8.252, 21.3], [11.142, 8.473, 19.473], [6.409, 4.742, 25.026], [8.848, 8.244, 24.963], [8.061, 5.374, 18.899], [3.277, 10.056, 20.945], [11.132, 1.325, 19.799], [1.154, 8.241, 25.023], [6.08, 2.992, 23.214], [7.349, 4.866, 21.146], [7.556, 9.991, 24.596], [10.219, 8.242, 23.493], [9.263, 6.068, 16.815], [6.872, 2.93, 19.518], [7.53, 7.948, 20.769], [6.08, 6.491, 23.212], [4.967, 4.742, 23.505], [3.554, 9.998, 23.019], [4.694, 4.673, 21.378], [3.883, 9.5, 16.564], [2.042, 10.364, 19.065], [4.152, 3.635, 19.128], [6.617, 6.573, 15.179], [5.235, 1.215, 17.846], [5.495, 5.028, 13.622], [7.24, 6.152, 16.936], [10.122, 2.892, 14.516], [5.585, 6.57, 13.989], [9.257, 4.142, 17.898], [1.81, 2.825, 19.227], [3.606, 0.278, 17.681], [2.909, 0.781, 14.443], [2.36, 6.936, 13.935], [3.575, 2.515, 14.842], [10.372, 6.622, 19.23], [7.128, 10.015, 19.413], [6.839, 7.668, 17.862], [1.175, 6.379, 15.268], [9.105, 3.165, 13.511], [3.777, 9.708, 12.48], [7.818, 3.934, 14.02], [2.377, 5.888, 17.911], [2.179, 8.796, 14.297], [5.879, 5.093, 17.537], [9.548, 2.722, 19.215], [5.951, 7.401, 12.853], [0.73, 6.433, 17.132]]}, "run_times": ["melt and quench of 2 cells with the learned potential PET-MAD, 64 runs (172 atoms): 3,131 to 8,071 s each on 4 vCPUs (AMD EPYC).", "r²SCAN relaxation, 128 runs (172 atoms): 114 to 1,486 s each on 16 vCPUs (AMD EPYC, Intel Xeon).", "HSE06 single point, 4 runs (172 atoms): 612 to 1,026 s each on 16 vCPUs (AMD EPYC, Intel Xeon)."]}